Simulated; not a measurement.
{"formula": "LaMgGa3", "space_group": "I-4m2", "property": "Bader charges", "method": {"name": "r²SCAN, with Bader's analysis of the density", "program": "our DFT code", "known_error": "In our tests on over 100 crystals, our DFT code's and VASP's mean charges of an element differed by 0.01 e in the median, and by about 0.3 e at most, in perchlorates, where our DFT code's match a calculation with all the electrons."}, "notes": ["Sites are numbered by element in the order of the structure's list, and are given only where an element's atoms differ by 0.05 e or more.", "A Bader charge is not an oxidation state: in a salt it's usually smaller, and in an alloy it also counts how the atoms share the space.", "Our own script averages the atoms' charges, and gives any maximum of the density on a bond between two like atoms of a non-metal or metalloid to those atoms.", "Electrons between the atoms, as in an electride, count as an atom's unless the density has a maximum there."], "structure": {"cell": {"a": 4.347, "c": 11.214}, "sites": [["La", "2a", 0, 0, 0], ["Mg", "2c", 0, 0.5, 0.25], ["Ga", "2d", 0, 0.5, 0.75], ["Ga", "4e", 0, 0, 0.3892]], "relaxed_in": "r²SCAN", "starting_structure": "a calculated one from the Alexandria database"}, "values": {"mean_charges_e": {"La": 1.38, "Mg": 1.5, "Ga": -0.96}, "charges_of_unlike_sites_e": {"Ga1": -0.56, "Ga2": -1.16}, "mean_basin_volumes_Å3": {"La": 24.3, "Mg": 6.7, "Ga": 25.0}}, "ground_state": {"method": "r²SCAN", "program": "our DFT code", "energy_above_hull_meV_per_atom": 5, "magnetic_order": "none"}, "run_times": {"this_property": ["Our DFT code, r²SCAN single point with Bader charges (5 atoms, 864 k-points): 21 s on 4 vCPUs (AMD EPYC)."]}}